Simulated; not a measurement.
{"formula": "LaAu4As", "space_group": "F-43m", "property": "relaxed structure and formation energy", "method": {"name": "r²SCAN", "program": "dft", "known_error": "On alloys and other crystals with few anions or none in our tests, it missed measured formation enthalpies by 0.05 eV per atom and volumes by 1.5% on average. Its competing phases and elements may have used any of our builds. Put on one zero, their energies agreed within 0.13 meV per atom in nine of ten, but about one magnetic run in fifty ended in another state."}, "notes": ["A learned potential took the relaxation's first steps, and DFT finished it. No distortion of lower symmetry was looked for, except any that an order of spins or orbitals brings, so the crystal may be unstable against one.", "The values with spin–orbit coupling rest on a further run, with no atom moved. All the others leave it out.", "The hull is built from a list of measured and predicted phases of these elements, in the same method. Most of those were relaxed by a learned potential and then loosely by DFT, which in a few left the potential's cell as it was.", "In our tests the cohesive energies of 22 transition metals missed by 0.4 eV per atom on average, and a compound carries its elements' errors in proportion.", "The formation energy is relative to double hcp La, fcc Au and black As (not its usual form).", "Our list of phases has no other structure of this formula, so none was compared."], "caution": "Some of these results are doubtful; see the notes after them.", "values": {"formation_energy_eV_per_atom": -0.468, "energy_above_hull_meV_per_atom": 145, "cohesive_energy_eV_per_atom": 3.88, "band_gap_eV": 0.0, "states_at_fermi_level_per_eV_per_atom": 0.05, "unenhanced_sommerfeld_coefficient_mJ_per_K2_per_mol_of_atoms": 0.12, "density_g_per_cm3": 13.28, "volume_Å3_per_atom": 20.88, "magnetic_order": "none", "formation_energy_with_spin_orbit_eV_per_atom": -0.474, "band_gap_with_spin_orbit_eV": 0.0, "states_at_fermi_level_with_spin_orbit_per_eV_per_atom": 0.06, "dimensions_of_bonding": 3, "is_polar": false, "nearest_neighbours_Å": {"Au–Au": 2.8, "Au–As": 3.29, "La–Au": 3.29}, "neighbours": {"La": "12 Au at 3.29 Å and 4 As at 3.44 Å [LaAs₄ tetrahedron]", "Au": "6 Au (3 at 2.80 and 3 at 2.82 Å), 3 As at 3.29 Å and 3 La at 3.29 Å", "As": "12 Au at 3.29 Å and 4 La at 3.44 Å"}, "lowest_mixture_of_other_formulas": [{"formula": "Au", "share_of_atoms": 0.667}, {"formula": "LaAs", "space_group": "Fm-3m", "share_of_atoms": 0.333, "formation_energy_eV_per_atom": -1.838, "structure_is_from": "the Materials Project"}], "energy_above_that_mixture_meV_per_atom": 145}, "structure": {"cell": {"a": 7.942}, "sites": [["La", "4a", 0, 0, 0], ["Au", "16e", 0.6247, 0.6247, 0.6247], ["As", "4c", 0.25, 0.25, 0.25]], "relaxed_in": "r²SCAN", "before_relaxation": {"source": "a calculated one from the Alexandria database", "space_group": "F-43m", "cell": {"a": 8.003}, "sites": [["La", "4a", 0, 0, 0], ["Au", "16e", 0.6247, 0.6247, 0.6247], ["As", "4c", 0.25, 0.25, 0.25]]}}, "notes_on_the_results": {"notes": ["The states at the Fermi level are averaged over about 0.1 eV. Its bands overlap so little that this average may be what gives it most of them, so they and the Sommerfeld coefficient are only rough.", "Through its 4 As, La shares edges with 12 Au, and corners with 12 La (La–As–La 109°) and 24 Au. Through its 3 As, Au shares edges with 3 La and 3 Au, and corners with 6 La and 27 Au (Au–As–Au 51 to 145°).", "No lower state came from starting with parallel spins.", "Any gap is under 0.05 eV, as the valence and conduction bands touch or nearly do.", "With spin–orbit coupling it has no gap, as the valence and conduction bands overlap by at least 0.02 eV. Without it there is none, as they touch.", "Its bands, in r²SCAN, touch or overlap only slightly, and that functional can close a real gap."]}, "run_times": {"relaxation_and_ground_state": ["The learned potential PET-MAD, first guess at the structure, which DFT may not use (6 atoms): 17 s on 4 vCPUs (AMD EPYC).", "r²SCAN single point, 6 runs (6 atoms): from 7 s (7×7×7 k-mesh, light settings) to 11 s (7×7×7 k-mesh, spin-polarised, light settings) on 4 vCPUs (Intel Xeon), summing to 56 s.", "r²SCAN relaxation (6 atoms, 7×7×7 k-mesh, 5 steps): 16 s on 4 vCPUs (Intel Xeon).", "r²SCAN single point with band energies, 3 runs (6 atoms, 6×6×6 k-mesh): from 9 s (bands at 10 k-points) to 36 s (bands at 200 k-points) on 4 vCPUs (Intel Xeon), summing to 58 s.", "r²SCAN single point with density of states (6 atoms, 5×5×5 k-mesh, 10×10×10 k-mesh for the density of states): 13 s on 4 vCPUs (Intel Xeon).", "r²SCAN+SOC single point with density of states (6 atoms, 5×5×5 k-mesh, 10×10×10 k-mesh for the density of states): 27 s on 16 vCPUs (Intel Xeon).", "r²SCAN+SOC single point with band energies (6 atoms, 5×5×5 k-mesh, bands at 8 k-points): 17 s on 4 vCPUs (Intel Xeon).", "Together these used 19 vCPU-minutes."]}}